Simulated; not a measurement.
{"formula": "PdRu2O6", "space_group": "P321", "property": "band gap", "method": {"name": "HSE06, without phonons or spin–orbit coupling", "program": "dft", "known_error": "In our one test on a magnet of a 4d or 5d metal HSE06's gap was about 2 eV wider than the measured one, and in 44 magnetic insulators of 3d metals it missed by 0.7 eV on average."}, "notes": ["The least direct gap is taken within one spin.", "HSE06's band edges were sought on its k-mesh, at points where the ground state's bands lie at or near their edges, and where its own levels pointed to a narrower gap. So a place that symmetry doesn't fix is usually taken from those bands, and is only rough.", "An atomic sphere holds only a third to three quarters of a 4d or 5d ion's spin.", "Coordinates of k are in the reciprocal axes of the conventional cell.", "The remaining notes are on the crystal's structure and ground state.", "Without a U, r²SCAN can turn an insulating oxide or halide with moments into a metal.", "r²SCAN can give a metal moments that are too large, or that the real one lacks, and can choose the wrong order."], "caution": "Some of these results are doubtful; see the notes after them.", "structure": {"cell": {"a": 8.636, "c": 4.338}, "sites": [["Pd", "1a", 0, 0, 0], ["Pd", "2d", "1/3", "2/3", 0.4955], ["Ru", "3e", 0.3514, 0, 0], ["Ru", "3f", 0.6867, 0, 0.5], ["O", "6g", 0.1058, 0.5697, 0.2474], ["O", "6g", 0.1067, 0.2287, 0.2412], ["O", "6g", 0.2124, 0.4373, 0.7412]], "relaxed_in": "r²SCAN", "starting_structure": "a calculated one from the Alexandria database"}, "values": {"band_gap_eV": 0.71, "gap_type": "indirect", "valence_top_at": "Γ", "conduction_bottom_at": "near k = (0.22, 0.33, 0.39)", "least_direct_gap_eV": 0.95, "least_direct_gap_at": "near k = (0.01, 0.4, 0.36)", "sizes_of_the_largest_moments_within_atomic_spheres_μB": {"Ru": 1.06}}, "ground_state": {"method": "r²SCAN", "program": "dft", "energy_above_hull_meV_per_atom": 38, "band_gap_eV": 0.0, "magnetic_order": "ferrimagnetic"}, "notes_on_the_results": {"notes": ["Both edges belong to the spin of the negative moments.", "HSE06 can hold up moments and open a false gap in a compound of a 4d or 5d metal that is really a metal, as many ruthenates and molybdates are.", "The structure was relaxed as a metal's, since r²SCAN leaves it no gap.", "The remaining notes are on the crystal's structure and ground state.", "Its opposed Ru moments are equal, as in an antiferromagnet, and it counts as ferrimagnetic only because no symmetry relates their sites.", "The ground state leaves out spin–orbit coupling, which is strong on Ru, and can change or remove the moments, and with them the order and any gap."]}, "run_times": {"this_property": ["HSE06 single point with band energies, 3 runs (27 atoms, 72 k-points, spin-polarised): from 5.1 min (bands at 19 k-points) to 8.2 min (bands at 5 k-points) on 16 vCPUs, summing to 19 min.", "HSE06 single point with band energies (27 atoms, 72 k-points, bands at 5 k-points, spin-polarised): 3.9 min on 32 vCPUs (Intel Xeon).", "PBEsol+U single point, 6 runs (27 atoms, 16 k-points, spin-polarised): 16 to 48 s each on 4 vCPUs (Intel Xeon), summing to 3.6 min.", "PBEsol+U search for the lowest filling of the orbitals (27 atoms, 16 k-points, spin-polarised, light settings): 4.1 min on 4 vCPUs (Intel Xeon).", "Together these used 7.6 vCPU-hours."]}}